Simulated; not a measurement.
{"formula": "Rb3La2YSe6", "space_group": "C2/m", "property": "effective masses", "method": {"name": "r²SCAN+rVV10 without spin–orbit coupling or phonons, as the bare bands' conductivity masses, averaged over each edge's carriers at 300 K", "program": "The DFT code and BoltzTraP2 26.3.1", "known_error": "In our tests against HSE06 with spin–orbit coupling, r²SCAN's mean masses were 8% off for the electrons of 12 semiconductors and 13% off for the holes of nine, which were mostly too light."}, "notes": ["A carrier's mass is the harmonic mean over directions.", "The distance to the next band is the least at one k-point, among the states within 0.1 eV of the edge.", "Coordinates of k are in the reciprocal axes of the conventional cell.", "The remaining notes are on the crystal's structure and ground state.", "The gap in r²SCAN+rVV10 is typically 20 to 30% too narrow, by our tests."], "values": {"electron_mass_mₑ": 0.62, "electron_masses_by_direction_mₑ": {"along b": 0.58, "at 6° from a": 0.59, "at 6° from the normal to the ab plane": 0.7}, "electron_density_of_states_mass_mₑ": 1.4, "effective_density_of_conduction_states_at_300_K_per_cm3": 4.3e+19, "conduction_bottom_at": "zone-boundary point k = (0, 1, 0)", "distance_to_the_next_conduction_band_eV": 0.24, "hole_mass_mₑ": 1.0, "hole_masses_by_direction_mₑ": {"along a": 0.74, "along b": 0.76, "normal to the ab plane": 3.6}, "hole_density_of_states_mass_mₑ": 1.8, "effective_density_of_valence_states_at_300_K_per_cm3": 6.2e+19, "valence_top_at": "Γ", "distance_to_the_next_valence_band_eV": 0.0}, "structure": {"cell": {"a": 7.553, "b": 13.082, "c": 8.282, "beta": 107.72}, "sites": [["Rb", "2a", 0, 0, 0], ["Rb", "4g", 0, 0.3311, 0], ["La", "4h", 0, 0.1665, 0.5], ["Y", "2d", 0, 0.5, 0.5], ["Se", "4i", 0.246, 0, 0.7028], ["Se", "8j", 0.2283, 0.3391, 0.7021]], "relaxed_in": "r²SCAN+rVV10", "starting_structure": "a calculated one from the Alexandria database"}, "ground_state": {"method": "r²SCAN+rVV10", "program": "dft", "energy_above_hull_meV_per_atom": 6, "magnetic_order": "none"}, "notes_on_the_results": {"notes": ["Two bands meet at the valence top, to within 5 meV."]}, "run_times": {"this_property": ["r²SCAN+rVV10 single point with band energies, 6 runs (12 atoms, 3×3×3 k-mesh): from 17 s (bands at 55 k-points) to 56 s (bands at 320 k-points) on 16 vCPUs (Intel Xeon), summing to 3.7 min.", "BoltzTraP2, band interpolation and Boltzmann transport (12 atoms, 9 bands, 723 irreducible k-points): 36 s on 4 vCPUs (AMD EPYC).", "Together these used 62 vCPU-minutes."]}}